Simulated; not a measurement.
{"formula": "Ti3Cu4Si6", "space_group": "I4/mmm", "property": "relaxed structure and formation energy", "method": {"name": "r²SCAN", "program": "dft", "known_error": "On alloys and other crystals with few anions or none in our tests, it missed measured formation enthalpies by 0.05 eV per atom and volumes by 1.5% on average. Its competing phases and elements may have used any of our builds. Put on one zero, their energies agreed within 0.13 meV per atom in nine of ten, but about one magnetic run in fifty ended in another state."}, "notes": ["A learned potential took the relaxation's first steps, and DFT finished it. No distortion of lower symmetry was looked for, except any that an order of spins or orbitals brings, so the crystal may be unstable against one.", "The hull is built from a list of measured and predicted phases of these elements, in the same method. Most of those were relaxed by a learned potential and then loosely by DFT, which in a few left the potential's cell as it was.", "In our tests the cohesive energies of 22 transition metals missed by 0.4 eV per atom on average, and a compound carries its elements' errors in proportion.", "The states at the Fermi level are averaged over about 0.1 eV.", "A label such as Ti1 counts that element's sites, in the structure's order.", "The formation energy is relative to ω-Ti (lower in r²SCAN than its usual form), fcc Cu and diamond Si.", "Our list of phases has no other structure of this formula, so none was compared."], "values": {"formation_energy_eV_per_atom": -0.398, "energy_above_hull_meV_per_atom": 11, "cohesive_energy_eV_per_atom": 4.83, "band_gap_eV": 0.0, "states_at_fermi_level_per_eV_per_atom": 0.27, "unenhanced_sommerfeld_coefficient_mJ_per_K2_per_mol_of_atoms": 0.63, "density_g_per_cm3": 5.38, "volume_Å3_per_atom": 13.45, "magnetic_order": "none", "dimensions_of_bonding": 3, "is_polar": false, "nearest_neighbours_Å": {"Si–Si": 2.25, "Cu–Si": 2.31, "Ti–Si": 2.61}, "neighbours": {"Ti1": "8 Si at 2.77 Å and 8 Cu at 3.14 Å", "Ti2": "8 Si (4 at 2.61 and 4 at 2.66 Å) and 4 Cu at 2.89 Å [distorted cuboctahedron]", "Cu": "4 Si (2 at 2.31 and 2 at 2.42 Å), 4 Cu at 2.53 Å and 4 Ti (2 at 2.89 and 2 at 3.14 Å)", "Si1": "4 Si at 2.53 Å and 4 Ti at 2.66 Å", "Si2": "4 Cu at 2.42 Å and 4 Ti at 2.61 Å", "Si3": "1 Si at 2.25 Å, 4 Cu at 2.31 Å and 4 Ti at 2.77 Å"}, "shortest_distances_of_other_pairs_Å": {"Ti–Ti": 3.58}, "lowest_mixture_of_other_formulas": [{"formula": "TiCuSi2", "space_group": "P4/nmm", "share_of_atoms": 0.846, "formation_energy_eV_per_atom": -0.435, "structure_is_by_analogy": true}, {"formula": "Cu4Si", "space_group": "P2_13", "share_of_atoms": 0.096, "formation_energy_eV_per_atom": -0.081, "structure_is_from": "our own calculations"}, {"formula": "TiCuSi", "space_group": "Pnma", "share_of_atoms": 0.058, "formation_energy_eV_per_atom": -0.57, "structure_is_from": "the Materials Project"}], "energy_above_that_mixture_meV_per_atom": 11}, "structure": {"cell": {"a": 3.581, "c": 27.262}, "sites": [["Ti", "2a", 0, 0, 0], ["Ti", "4e", 0, 0, 0.3222], ["Cu", "8g", 0, 0.5, 0.0947], ["Si", "4d", 0, 0.5, 0.25], ["Si", "4e", 0, 0, 0.1544], ["Si", "4e", 0, 0, 0.4587]], "relaxed_in": "r²SCAN", "before_relaxation": {"source": "a guess, made by putting other elements into another crystal's structure, and relaxing or resizing it with learned potentials", "space_group": "I4/mmm", "cell": {"a": 3.584, "c": 27.163}, "sites": [["Ti", "2a", 0, 0, 0], ["Ti", "4e", 0, 0, 0.3223], ["Cu", "8g", 0, 0.5, 0.0948], ["Si", "4d", 0, 0.5, 0.25], ["Si", "4e", 0, 0, 0.1547], ["Si", "4e", 0, 0, 0.4586]]}}, "notes_on_the_results": {"notes": ["The relaxed crystal is itself among the listed phases, one built by analogy.", "No lower state came from starting with parallel or opposed spins."]}, "run_times": {"relaxation_and_ground_state": ["The learned potential PET-MAD, first guess at the structure, which DFT may not use (13 atoms): 15 s on 4 vCPUs (AMD EPYC).", "r²SCAN single point, 6 runs (13 atoms): from 9 s (49 k-points, spin-polarised) to 16 s (200 k-points, spin-polarised, light settings) on 4 vCPUs (AMD EPYC), summing to 79 s.", "r²SCAN single point, 3 runs (26 atoms, 100 k-points, spin-polarised, light settings): 11 to 18 s each on 16 vCPUs (AMD EPYC), summing to 47 s.", "r²SCAN relaxation (13 atoms, 256 k-points, 5 steps): 9 s on 16 vCPUs (AMD EPYC).", "r²SCAN single point with band energies (13 atoms, 256 k-points, bands at 151 k-points): 11 s on 16 vCPUs (AMD EPYC).", "Together these used 24 vCPU-minutes."]}}